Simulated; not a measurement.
{"formula": "ZnSiTeO6", "space_group": "P-31c", "property": "orbital make-up of the electronic states", "method": {"name": "r²SCAN, with Löwdin's projections of the states", "program": "our DFT code", "known_error": "In our tests on 61 crystals, our DFT code and VASP agreed within 0.05 eV on a centre and 1 point on a share nine times in ten, but another choice of orbitals often changes a share by 10 to 60% of itself, and typically moves a centre by 0.1 eV, or by 0.3 for an early metal's d and 0.7 for a metal's p."}, "notes": ["Our DFT code projects the states on free atoms' orbitals, made orthogonal by Löwdin's method, and our own script averages over energy, so counts and shares are approximate.", "A shell's centre is the mean energy of the middle 80% of its filled states, over all its element's atoms, and its marks are the means around their 10% and 90% points. Its count includes its share of the bonds, so a formally empty shell has one too.", "What a shell has below the lowest energy that is counted, as in the 2s bands of N, O and F, is left out, so its count can be short.", "In our tests against measurement (in arXiv:1505.05245 and arXiv:2007.11150), r²SCAN put the d states of Zn and Cd 1.6 to 3.2 eV too high.", "Energies are from the valence-band top, and states are counted down to −12 eV, or −17 for Zn 3d and Te 5s. A shell may have gaps between its marks, so its centre is a mean and needn't be a level. Weight in a distant band can pull a mark far out, and the centre too.", "The shares of the highest filled and the lowest empty state are means over any states that are degenerate with them. Those within 0.3 eV can differ, since a flatter band nearby can outweigh that state.", "These states are calculated without spin–orbit coupling, which would split Te 5p.", "The remaining notes are on the crystal's structure and ground state.", "The gap in r²SCAN is typically 20 to 30% too narrow, by our tests."], "caution": "Some of these results are doubtful; see the notes after them.", "structure": {"cell": {"a": 4.864, "c": 8.991}, "sites": [["Zn", "2b", 0, 0, 0], ["Si", "2c", "1/3", "2/3", 0.25], ["Te", "2d", "2/3", "1/3", 0.25], ["O", "12i", 0.0201, 0.3719, 0.1376]], "relaxed_in": "r²SCAN", "starting_structure": "a calculated one from the Alexandria database"}, "values": {"filled_shells": {"Zn 3d": {"electrons_per_atom": 10.0, "centre_eV": -3.78, "lower_mark_eV": -4.8, "upper_mark_eV": -2.1}, "Si 3p": {"electrons_per_atom": 0.8, "centre_eV": -4.85, "lower_mark_eV": -6.4, "upper_mark_eV": -2.8}, "Te 5s": {"electrons_per_atom": 0.7, "centre_eV": -9.69, "lower_mark_eV": -10.3, "upper_mark_eV": -7.3}, "Te 5p": {"electrons_per_atom": 1.3, "centre_eV": -5.44, "lower_mark_eV": -6.5, "upper_mark_eV": -2.9}, "O 2p": {"electrons_per_atom": 5.1, "centre_eV": -2.75, "lower_mark_eV": -6.4, "upper_mark_eV": -0.4}}, "shares_within_0.3_eV_of_the_valence_band_top_percent": {"O 2p": 95, "Zn 3d": 3, "the rest": 2}, "shares_within_0.3_eV_of_the_conduction_band_bottom_percent": {"O 2p": 26, "Te 5s": 25, "the rest": 49}, "shares_of_the_highest_filled_state_percent": {"O 2p": 96, "Zn 3d": 2, "the rest": 1}, "shares_of_the_lowest_empty_state_percent": {"Te 5s": 25, "O 2p": 21, "the rest": 54}}, "ground_state": {"method": "r²SCAN", "program": "our DFT code", "energy_above_hull_meV_per_atom": 62, "magnetic_order": "none"}, "notes_on_the_results": {"notes": ["The rest of the states lies in shells that aren't named, such as most elements' outer s, or in no orbital, as between the atoms. At the conduction-band bottom it is so large that the named shells are a poor description. Most metals' empty p shells aren't projected on, so their neighbours' counts and shares take in part of that weight."]}, "run_times": {"this_property": ["Our DFT code, r²SCAN single point with density of states (18 atoms, 108 k-points, 1,183-point k-mesh for the density of states): 11 s on 16 vCPUs (AMD EPYC)."]}}